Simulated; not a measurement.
{"formula": "WMoS4", "space_group": "Amm2", "property": "point defect", "of": {"defect": "N on S's site", "site": ["S", "4e", 0.5, 0.1231, 0.8329]}, "method": {"name": "r²SCAN+rVV10 supercell at one k-point, searched from several starting structures in PBEsol, corrected for its size, and set against HSE06's band edges", "program": "VASP 6.6.1, with our DFT code for the band edges and the permittivity, and pydefect 0.10.1 for the correction", "known_error": "Twenty-four acceptors' levels were 0.26 eV from measured ones on average, and mostly too deep; formation energies were 0.5 eV off for Schottky and Frenkel pairs, nearly all in halides, and a like calculation of neutral oxygen vacancies was 0.8 eV off."}, "notes": ["Charges from +1 to −1 were calculated, in a supercell of 54 atoms whose images lie 9.5 Å apart. There, at one mean-value k-point, away from Γ, VASP relaxed seven defect structures with PBEsol, and then, with r²SCAN+rVV10, the best at each charge that the defect held. A relaxation stops, often at its first step in the second functional, once it is predicted to gain under 4 meV more in the first or 8 meV in the second, and that gain is counted. One that runs out of steps may have up to 50 meV left. The size correction (after Kumagai and Oba) uses a static permittivity of 5.3 to 14.0 by axis. Of two sites it is on the one that is lowest at a charge of −1, by 0.02 eV in PBEsol. Its other charges were started only there, and on another site its levels may differ.", "N₂ is taken as no richer than at 1000 K and 1 bar, and all else is at 0 K.", "The remaining notes are on the crystal's structure and ground state.", "The gap in r²SCAN+rVV10 is typically 20 to 30% too narrow, by our tests."], "caution": "Some of these results are doubtful; see the notes after them.", "values": {"host_band_gap_eV": 1.53, "stable_charges": [0, -1], "transition_levels": [{"charges": "0/-1", "above_valence_band_eV": 0.1, "below_conduction_band_eV": 1.43, "kind": "probably a shallow acceptor"}], "formation_energy_with_fermi_level_at_valence_band_top_eV": {"0": 1.63, "-1": 1.73}, "formation_energy_with_fermi_level_in_mid_gap_eV": 0.96, "growth_for_these_energies": {"favours_the_defect": "most", "chemical_potentials_from_elements_at_0_K_eV": {"N": -1.03, "S": -1.36}, "in_equilibrium_with": ["N₂ gas at 1000 K and 1 bar", "solid MoS₂ from the Materials Project", "solid WN from OQMD"]}, "unpaired_electrons": {"0": 1, "-1": 0}}, "structure": {"cell": {"a": 3.179, "b": 12.642, "c": 5.488}, "sites": [["W", "2a", 0, 0, 0], ["Mo", "2b", 0.5, 0, 0.4978], ["S", "4d", 0, 0.1233, 0.3319], ["S", "4e", 0.5, 0.1231, 0.8329]], "relaxed_in": "r²SCAN+rVV10", "starting_structure": "a calculated one from the Open Quantum Materials Database"}, "ground_state": {"method": "r²SCAN+rVV10", "program": "our DFT code", "energy_above_hull_meV_per_atom": 3, "magnetic_order": "none"}, "notes_on_the_results": {"notes": ["Aligned by the mean electrostatic potential, HSE06's valence-band top lies 0.26 eV below r²SCAN+rVV10's, and its conduction-band bottom 0.14 eV above r²SCAN+rVV10's, whose gap is 1.13 eV with the supercell's settings. These values leave out spin–orbit coupling, which narrows the ground state's gap by 0.04 eV. Unless it is said below, a deep level stays put while those edges move, so its depth changes by that edge's shift.", "At a charge of 0 the hole has a wide orbital made of the band's own states, so that hole's energy is counted from the valence-band top, and moves with it from r²SCAN to HSE06.", "At a charge of −1, it has 2 W at 2.02 Å and 1 Mo at 2.04 Å, where S had 2 W at 2.41 Å and 1 Mo at 2.41 Å, and lies 0.5 Å off the site. At a charge of 0, with one unpaired electron and 35% of the atoms' spin on one N and one W, it has 2 W at 2.01 Å and 1 Mo at 2.03 Å, where S had 2 W at 2.41 Å and 1 Mo at 2.41 Å, and lies 0.6 Å off the site.", "These energies put the crystal 3 meV per atom above its competing phases of other formulas, which is within the functional's error, so it is taken as level with them, which narrows the chemical potentials' range or fixes them.", "These further numbers aren't settled. At a charge of 0 the search for a trapped hole found one that is bound by 0.23 eV, but only 14% of it lies on its leading atom. The distortion that traps the hole costs 0.03 eV, so that its light would peak at 1.27 eV.", "With the Fermi level at the valence-band top, the formation energy is 1.96 eV at a charge of +1. By these runs that charge is never stable, and in a larger cell the defect may not keep it.", "The level (0/−1) is probably shallow, since nearly all of its depth is the correction for the cell's size. Only the nearest neighbours are listed, so longer bonds may be left out.", "The remaining notes are on the crystal's structure and ground state.", "The crystal's relaxation moved far from the starting structure."]}, "run_times": {"this_property": ["Our DFT code, r²SCAN single point, 2 runs (6 atoms): 4 s (105 k-points) and 7 s (324 k-points) on 4 vCPUs (AMD EPYC).", "Our DFT code, r²SCAN single point with band energies, 4 runs (6 atoms): from 5 s (105 k-points, bands at 39 k-points) to 9 s (243 k-points, bands at 4 k-points) on 4 vCPUs (AMD EPYC), summing to 31 s.", "Our DFT code, HSE06 single point with band energies (6 atoms, 150 k-points, bands at 4 k-points): 50 s on 16 vCPUs (AMD EPYC).", "Our DFT code, r²SCAN DFPT Γ-point phonons, permittivity and Born charges with their ground state (6 atoms, 168 k-points, further k-points of its own for the field's response): 18 s on 16 vCPUs (AMD EPYC).", "pydefect, finite-size charge corrections, 12 runs: 2 to 4 s each on 4 vCPUs (AMD EPYC), summing to 34 s.", "Its runs, timed or not, include those on the perfect crystal, and any on an element, but not those behind its hull of competing phases."]}}